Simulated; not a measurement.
{"material": "Pnma LaLuO₃(100) on Fm-3m Al(110)", "what": "A dielectric film's permittivity, and the inverse capacitance of its ideal interface, calculated in r²SCAN+rVV10", "check_against_measurements": "The interface capacitance from this method failed its check against measurements, so it is only an ideal, abrupt interface's and shouldn't be taken for a real device's. On six measured capacitors it did worse than guessing, being about 60 m²/F too low for two of amorphous Al₂O₃, for which sapphire stood in, and from 7 too low to 9 too high for the others. The permittivities were far better than guessing, but also missed the bars that were set beforehand: the static one through a few crystals with soft modes, and the electronic one narrowly.", "cell": {"method": "Both lattices are from r²SCAN+rVV10 in VASP, and the electrode is strained to fit the film. This is the pair's smallest fit, whose faces needn't be those that would grow. The learned potential PET-MAD, with D3's dispersion, relaxed 32 placings and chose the endings and how the two lie. r²SCAN+rVV10 in our DFT code then relaxed the stack to 0.01 eV/Å, within any symmetry that it nearly had, and with the electrode's last 3 Å held where that potential left it. The DFT runs have no spin. It wasn't searched for unstable modes, and nothing tests whether the two would react.", "film": {"bulk_lattice_lengths_A": [5.956, 8.295, 5.778], "atoms": 90, "thickness_between_outer_atoms_A": 25.9, "plane_at_the_interface_before_relaxing": "2 O"}, "electrode": {"bulk_lattice_lengths_A": [3.978, 3.978, 3.978], "atoms": 28, "thickness_between_outer_atoms_A": 8.2, "plane_at_the_interface_before_relaxing": "4 Al", "strain_in_the_plane": "+4.3% and +2.7%"}, "shortest_distance_across": "1.78 Å, from the electrode's Al to the film's O"}, "definitions": "The permittivity is along the film's normal. For a film of thickness t, 1/C per area is t/(ε ε₀) plus this one interface's inverse capacitance, and a capacitor's other interface adds its own. t counts from where the film would begin if all its atoms had the density of its middle, and each Å by which that plane is moved into the film adds 11.29/ε m²/F. A negative value only means that the film acts thinner than t. The added oxide thickness is the same quantity in Å of SiO₂. The electrode's imperfect screening is included. A small part of that, the Fermi level's rise within its bands, was worked out from its levels outside the program. Here t counts from 1.26 Å above the electrode's highest atom. Our DFT code's own output counts t from the input's dielectric_boundary, midway between the two sides, and lacks that small part, so it prints another value.", "with_relaxed_ions": {"method": "r²SCAN+rVV10, on 5×3 k-points with 0.15 eV of Gaussian smearing. A charged sheet over the film draws in 3×10¹² electrons per cm², and the values come from a straight line through the potential's change in the film. The ions relax in its field, at 0 K, with the film free along its normal and in shear but clamped in its plane. Constant forces cancel those that the first relaxation left.", "program": "Our DFT code (PAW, 500 eV)", "known_error": "The permittivity was a median of 4% from measurements at room temperature, on 39 crystals, but four of the five measured above 30 came out 18 to 110% too high. The inverse capacitance failed its check, and in trials on about 40 stacks a thicker film, a tighter relaxation or an electrode's finer k-mesh moved it by up to 0.8 m²/F, but for one that then fell into another structure.", "warnings": ["Some of these results are doubtful; see the notes after them."], "errors_from_the_lines_bend_and_any_leak_alone": {"permittivity": 0.8, "inverse_capacitance_m2_per_F": 0.2}, "static_permittivity": 25.6, "inverse_interface_capacitance_m2_per_F": 0.2, "added_oxide_thickness_A": 0.1, "notes_on_the_results": {"warnings": ["The gate stack's results may be inaccurate because the permittivity varies by 3.0% near the middle of the film. Use a thicker film of one material."]}}, "with_frozen_ions": {"method": "r²SCAN+rVV10, on 5×3 k-points with 0.15 eV of Gaussian smearing. A charged sheet over the film draws in 3×10¹² electrons per cm², and the values come from a straight line through the potential's change in the film. The ions are frozen.", "program": "Our DFT code (PAW, 500 eV)", "known_error": "The permittivity was 5% too high on average, against 36 measured crystals. This inverse capacitance wasn't compared with measurements. A k-mesh twice as fine moved it by up to 0.3 m²/F on ten electrodes. VASP repeated it within 0.5 on five of the six stacks that had a value in both codes.", "errors_from_the_lines_bend_and_any_leak_alone": {"permittivity": 0.001, "inverse_capacitance_m2_per_F": 0.01}, "electronic_permittivity": 4.44, "inverse_interface_capacitance_m2_per_F": 0.4, "added_oxide_thickness_A": 0.1}, "bulk_crystal": {"method": "The dielectric response of the film's bulk crystal in r²SCAN+rVV10, along the film's normal, at 0 K and in a fixed cell", "program": "our DFT code", "known_error": "Against measurements, the electronic value was 5% too high on average (41 crystals). The static one was a median of 5% off (43), but up to 60% too high where a mode is soft, and over three times too high in rutile.", "warnings": ["Some of these results are doubtful; see the notes after them."], "pressure_at_this_lattice_GPa": 2.5, "static_permittivity": 25.0, "electronic_permittivity": 4.44, "notes_on_the_results": {"warnings": ["The static dielectric tensor may be off by 0.1% because a polar mode is soft. Rerun with .accuracy('high') and without any SCF tolerance, then compare the two tensors."]}}, "structure": {"about": "As relaxed above. The first 90 atoms are the film's.", "cell_in_the_plane_A": [[5.778, 0.0], [0.0, 8.295]], "symbols": "O O La O Lu Lu O La O O O O La O Lu Lu O La O O O O La O Lu Lu O La O O O O La O Lu Lu O La O O O O La O Lu Lu O La O O O O La O Lu Lu O La O O O O La O Lu Lu O La O O O O La O Lu Lu O La O O O O La O Lu Lu O La O O Al Al Al Al Al Al Al Al Al Al Al Al Al Al Al Al Al Al Al Al Al Al Al Al Al Al Al Al", "positions_A": "3.71 4.01 41.85; 3.71 0.14 41.85; 2.98 6.22 41.20; 0.63 2.07 41.37; 5.65 0.10 40.96; 5.65 4.04 40.96; 5.29 6.22 40.86; 2.87 2.07 40.86; 1.68 4.68 39.82; 1.68 7.76 39.82; 4.73 3.66 39.14; 4.73 0.48 39.14; 0.15 6.22 38.36; 2.20 2.07 38.37; 2.89 0.02 38.05; 2.89 4.13 38.05; 3.58 6.22 37.85; 5.72 2.07 37.67; 1.16 4.67 36.82; 1.16 7.77 36.82; 4.02 3.63 36.20; 4.02 0.52 36.20; 2.81 6.22 35.36; 0.71 2.07 35.31; 0.01 -0.01 35.01; 0.01 4.16 35.01; 5.08 6.22 34.72; 2.99 2.07 34.71; 1.78 4.68 33.84; 1.78 7.76 33.84; 4.67 3.62 33.19; 4.67 0.52 33.19; 0.10 6.22 32.31; 2.21 2.07 32.32; 2.90 0.00 32.01; 2.90 4.15 32.01; 3.60 6.22 31.70; 5.71 2.07 31.70; 1.13 4.67 30.83; 1.13 7.78 30.83; 4.02 3.63 30.18; 4.02 0.52 30.18; 2.82 6.22 29.31; 0.71 2.07 29.30; 0.01 0.00 29.00; 0.01 4.15 29.00; 5.10 6.22 28.70; 2.99 2.07 28.69; 1.79 4.67 27.82; 1.79 7.77 27.82; 4.67 3.63 27.17; 4.67 0.52 27.17; 0.10 6.22 26.30; 2.21 2.07 26.29; 2.90 0.00 25.99; 2.90 4.15 25.99; 3.60 6.22 25.69; 5.71 2.07 25.68; 1.13 4.67 24.82; 1.13 7.77 24.82; 4.02 3.63 24.17; 4.02 0.52 24.17; 2.82 6.22 23.29; 0.70 2.07 23.28; 0.01 -0.01 22.98; 0.01 4.15 22.98; 5.10 6.22 22.66; 2.98 2.07 22.69; 1.79 4.66 21.82; 1.79 7.78 21.82; 4.67 3.64 21.16; 4.67 0.51 21.16; 0.06 6.22 20.25; 2.22 2.07 20.29; 2.90 0.01 19.99; 2.90 4.14 19.99; 3.54 6.22 19.68; 5.71 2.07 19.69; 1.11 4.61 18.84; 1.11 7.83 18.84; 4.01 3.62 18.13; 4.01 0.53 18.13; 2.91 6.22 17.28; 0.64 2.07 17.32; 5.81 8.25 17.04; 5.81 4.19 17.04; 5.15 6.22 17.07; 2.89 2.07 16.68; 1.94 4.38 15.98; 1.94 8.06 15.98; 4.74 8.29 6.00; 0.41 2.07 7.24; 4.74 4.15 8.70; 0.41 2.07 10.06; 4.74 4.12 11.42; 0.45 2.07 12.91; 4.72 4.11 14.08; 4.74 4.15 6.00; 0.41 6.22 7.24; 4.74 8.29 8.70; 0.41 6.22 10.05; 4.74 0.03 11.42; 0.40 6.22 12.83; 4.72 0.04 14.08; 1.85 8.29 6.00; 3.30 2.07 7.24; 1.85 4.15 8.70; 3.29 2.07 10.08; 1.85 4.14 11.42; 3.22 2.07 12.97; 1.85 4.27 14.21; 1.85 4.15 6.00; 3.30 6.22 7.24; 1.85 8.29 8.70; 3.30 6.22 10.07; 1.85 0.00 11.42; 3.31 6.22 12.87; 1.85 8.17 14.21"}, "run_times": ["structure search with the learned potential PET-MAD and D3 (118 atoms): 167 s on 16 vCPUs (Intel Xeon).", "r²SCAN+rVV10 relaxation of the stack in our DFT code (118 atoms): 372 s on 16 vCPUs (AMD EPYC).", "r²SCAN+rVV10 gating of the stack with frozen ions in our DFT code (118 atoms): 633 s on 16 vCPUs (AMD EPYC).", "r²SCAN+rVV10 gating of the stack with relaxed ions in our DFT code (118 atoms): 2,989 s on 32 vCPUs (AMD EPYC).", "r²SCAN+rVV10 dielectric response of the bulk crystal in our DFT code (20 atoms): 229 s on 16 vCPUs (AMD EPYC)."]}